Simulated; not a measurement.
{"formula": "Ba2MgBi2", "space_group": "Cmc2_1", "property": "point defect", "of": {"defect": "Bi vacancy", "site": ["Bi", "4a", 0, 0.4372, 0.7929]}, "method": {"name": "DD-RSH-CAM supercell at one k-point, with the atoms held where r²SCAN+rVV10 left them after a search in PBEsol, and corrected for its size", "program": "VASP 6.6.1, with our DFT code for the band gap and the permittivities, and pydefect 0.10.1 for the correction", "known_error": "Seven anion vacancies' levels were 0.2 eV from measured ones on average."}, "notes": ["Charges from +3 to −1 were calculated, in a supercell of 50 atoms whose images lie 12.9 Å apart. There, at one mean-value k-point, away from Γ, VASP relaxed twelve defect structures with PBEsol, and then, with r²SCAN+rVV10, the best at each charge that the defect held. A relaxation stops, often at its first step in the second functional, once it is predicted to gain under 4 meV more in the first or 8 meV in the second, and that gain is counted. One that runs out of steps may have up to 50 meV left. The size correction (after Kumagai and Oba) uses a static permittivity of 16.1 to 16.4 by axis. Of two sites it is on the one that is lowest at a charge of +3, by 0.26 eV in PBEsol. Its other charges were started only there, and on another site its levels may differ.", "The remaining notes are on the crystal's structure and ground state.", "The ground state's two gaps alone don't show whether spin–orbit coupling has inverted the bands.", "Without spin–orbit coupling, the gap in r²SCAN+rVV10 of a compound of Pb, Bi or Po can be far wider than the real one, as it is in PbTe and Bi₂Te₃.", "With spin–orbit coupling a gap in r²SCAN+rVV10 is usually too narrow, unless the bands are inverted, so it needn't be nearer the real one than the gap without."], "caution": "Some of these results are doubtful; see the notes after them.", "structure": {"cell": {"a": 4.996, "b": 18.659, "c": 8.538}, "sites": [["Ba", "4a", 0, 0.0325, 0], ["Ba", "4a", 0, 0.205, 0.3254], ["Mg", "4a", 0, 0.4076, 0.148], ["Bi", "4a", 0, 0.1686, 0.7278], ["Bi", "4a", 0, 0.4372, 0.7929]], "relaxed_in": "r²SCAN+rVV10", "starting_structure": "a calculated one from the Open Quantum Materials Database"}, "values": {"host_band_gap_eV": 1.06, "stable_charges": [2, 1, 0], "transition_levels": [{"charges": "+2/+1", "above_valence_band_eV": 0.47, "below_conduction_band_eV": 0.59}, {"charges": "+1/0", "above_valence_band_eV": 1.0, "below_conduction_band_eV": 0.06}]}, "ground_state": {"method": "r²SCAN+rVV10", "program": "our DFT code", "energy_above_hull_meV_per_atom": 0, "magnetic_order": "none"}, "notes_on_the_results": {"notes": ["VASP then ran DD-RSH-CAM on five of the defect's structures and on the perfect cell, with the atoms held. Those are the states that were stable in r²SCAN or might become so, and the hybrid hasn't tested any other charge. The valence-band top is the perfect cell's highest level, moved by r²SCAN's step from its k-point to the true top, and the gap of 1.1 eV is DD-RSH-CAM's by our DFT code. These values leave out spin–orbit coupling, which narrows the ground state's gap by 0.42 eV. DD-RSH-CAM's share of exact exchange falls from 100% at short range to 10% at long range, which is the inverse of the crystal's electronic permittivity, and is half way between at 0.4 Å.", "As the Fermi level rises through the gap, the defect's charge goes from +2 to +1, then 0. (+2/+1) lies 0.47 eV above the valence-band top and 0.59 eV below the conduction-band bottom. (+1/0) lies 1.00 eV above the valence-band top and 0.06 eV below the conduction-band bottom. No negative state was found to be stable in the gap (though the crossing (0/−1) lies only 0.19 eV inside the conduction band).", "Counting from the valence-band top, the study from r²SCAN+rVV10's energies, in HSE06's gap of 1.0 eV, has (+2/+1) at 0.42 eV; (+1/0) at 0.90 eV. That puts (+2/+1) 0.54 eV and (+1/0) 0.05 eV below HSE06's conduction-band bottom.", "At a charge of +2, with one unpaired electron and 53% of the atoms' spin on five Ba and one Bi, its 2 nearest Mg (at first 3.08 to 3.15 Å away) move about 0.4 Å outwards, and its 6 nearest Ba (at first 3.54 to 3.65 Å away) move about 0.05 Å outwards. At a charge of +1, its 2 nearest Mg (at first 3.08 to 3.15 Å away) move about 0.1 Å outwards, and its 6 nearest Ba (at first 3.54 to 3.65 Å away) move by under 0.05 Å on average. At a charge of 0, with one unpaired electron and 33% of the atoms' spin on two Mg and one Ba, its 2 nearest Mg (at first 3.08 to 3.15 Å away) move by up to 0.1 Å outwards and 0.1 Å inwards, and its 6 nearest Ba (at first 3.54 to 3.65 Å away) move by up to 0.1 Å outwards and 0.2 Å inwards.", "Another form of this crystal is 3 meV per atom lower, so this one may be unstable to a distortion that this supercell can't hold."]}, "run_times": {"this_property": ["Our DFT code, r²SCAN DFPT permittivity and Born charges with their ground state (10 atoms, 60 k-points, 540-point k-mesh for the density and further k-points of its own for the field's response): 2.7 min on 16 vCPUs (AMD EPYC).", "Our DFT code, RPA@r²SCAN dielectric matrix at one q-point with its ground state (10 atoms, 3 k-points, 1,660 empty bands, 150 eV screening cutoff): 70 s on 16 vCPUs (AMD EPYC).", "Our DFT code, DD-RSH-CAM single point (10 atoms, 48 k-points): 2.0 min on 32 vCPUs (Intel Xeon).", "Our DFT code, DD-RSH-CAM's screened stand-in single point with band energies (10 atoms, 48 k-points, bands at 2 k-points): 3.2 min on 32 vCPUs (Intel Xeon).", "Our DFT code, r²SCAN single point, 2 runs (10 atoms): 17 s (24 k-points) and 34 s (144 k-points) on 4 vCPUs (AMD EPYC).", "Our DFT code, r²SCAN single point with band energies (10 atoms, 60 k-points, bands at 102 k-points): 25 s on 16 vCPUs (AMD EPYC).", "Our DFT code, r²SCAN single point with band energies (10 atoms, 60 k-points, bands at 11 k-points): 23 s on 4 vCPUs (AMD EPYC).", "Our DFT code, HSE06 single point with band energies (10 atoms, 48 k-points, bands at 2 k-points): 2.0 min on 32 vCPUs (AMD EPYC).", "Our DFT code, r²SCAN single point with band energies (10 atoms, 48 k-points, bands at 4 k-points): 14 s on 4 vCPUs (Intel Xeon).", "Our DFT code, r²SCAN DFPT Γ-point phonons, permittivity and Born charges with their ground state (10 atoms, 60 k-points, 540-point k-mesh for the density and further k-points of its own for the field's response): 3.2 min on 16 vCPUs (AMD EPYC).", "pydefect, finite-size charge corrections, 17 runs: 2 to 3 s each on 4 vCPUs, summing to 43 s.", "Its runs, timed or not, include those on the perfect crystal, and the semilocal search for the defect's structures."]}}